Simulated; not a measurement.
{"formula": "MnSb3(PO4)6", "space_group": "P1", "property": "spontaneous polarisation and its reversal", "method": {"name": "r²SCAN+U (U = 1.7 eV on Mn), with a search for a non-polar structure from which the Berry phase could be followed, at 0 K", "program": "The DFT code, with our own scripts for that search", "known_error": "The error of these figures isn't known, since our tests against measurement counted no such run."}, "notes": ["Of five far references that were found, DFT was given only the two that a learned potential, PET-OMat, chose after relaxing each itself. No value here is the potential's.", "References were sought only in the crystal's primitive cell. An antipolar order that needs a larger cell wasn't tried, and could lie far lower, even below the crystal.", "The search can miss a real ferroelectric, as in our tests it did NaNO₂, which reverses by turning its groups.", "Spin–orbit coupling, which the path leaves out, may narrow the gap along it, and if it closes the gap the polarisation doesn't hold.", "The remaining notes are on the crystal's structure and ground state.", "In our tests on oxides, the gap in r²SCAN with a U missed measured ones by 0.5 eV on average, and was about as often too wide as too narrow.", "r²SCAN+U can choose the wrong magnetic order, or give one to a crystal that really has none.", "With a U, an order of the d orbitals can distort a crystal far more than it really does."], "caution": "Some of these results are doubtful; see the notes after them.", "structure": {"cell": {"a": 8.253, "b": 8.299, "c": 8.8, "alpha": 62.09, "beta": 89.97, "gamma": 60.62}, "sites": [["Mn", "1a", 0, 0, 0], ["Sb", "1a", 0.2098, 0.5802, 0.6294], ["Sb", "1a", 0.4932, 0.0098, 0.4859], ["Sb", "1a", 0.7017, 0.5938, 0.1119], ["P", "1a", 0.0991, 0.0843, 0.2974], ["P", "1a", 0.3153, 0.0802, 0.8133], ["P", "1a", 0.386, 0.5055, 0.3069], ["P", "1a", 0.5989, 0.514, 0.8068], ["P", "1a", 0.8166, 0.8005, 0.3028], ["P", "1a", 0.8922, 0.7933, 0.813], ["O", "1a", 0.0935, 0.672, 0.7904], ["O", "1a", 0.1304, 0.0386, 0.1496], ["O", "1a", 0.1377, 0.885, 0.4779], ["O", "1a", 0.1758, 0.0106, 0.8551], ["O", "1a", 0.195, 0.6576, 0.1671], ["O", "1a", 0.2357, 0.3023, 0.7931], ["O", "1a", 0.2398, 0.147, 0.3253], ["O", "1a", 0.3453, 0.111, 0.6306], ["O", "1a", 0.3734, 0.479, 0.4925], ["O", "1a", 0.4565, 0.448, 0.7944], ["O", "1a", 0.4884, 0.2739, 0.3373], ["O", "1a", 0.5164, 0.917, 0.9602], ["O", "1a", 0.5233, 0.7293, 0.6225], ["O", "1a", 0.5355, 0.5711, 0.2669], ["O", "1a", 0.559, 0.5715, 0.954], ["O", "1a", 0.6146, 0.9125, 0.329], ["O", "1a", 0.7393, 0.904, 0.637], ["O", "1a", 0.8039, 0.3441, 0.8451], ["O", "1a", 0.835, 0.6287, 0.2656], ["O", "1a", 0.836, 0.9745, 0.1563], ["O", "1a", 0.8671, 0.9613, 0.8509], ["O", "1a", 0.8787, 0.6087, 0.9656], ["O", "1a", 0.8901, 0.2734, 0.2588], ["O", "1a", 0.9721, 0.6595, 0.4864]], "relaxed_in": "r²SCAN+U (U = 1.7 eV on Mn)", "starting_structure": "a calculated one from the Alexandria database"}, "values": {"spontaneous_polarisation_μC_per_cm2": null, "switching_barrier_upper_bound_meV_per_atom": null, "polar_well_depth_upper_bound_meV_per_atom": null, "ideal_switching_field_upper_bound_MV_per_cm": null}, "ground_state": {"method": "r²SCAN+U", "program": "dft", "energy_above_hull_meV_per_atom": 0, "magnetic_order": "ferromagnetic", "kind_of_order_is_decided_in_this_method": false}, "notes_on_the_results": {"notes": ["Those differ slightly, which adds to the error of any difference between the runs, and can by itself fail a check.", "This run failed a check, so its figures are only in these notes, as calculated, and aren't given as values. The non-polar structure that was found is so distant that, without a firm path to it, it says little of the polar well.", "No firm polarisation or barrier is given. The reference is a non-polar structure halfway to the reversed crystal, but a point on the way to it came out with no gap, or one under 0.15 eV, which in a magnet may be a failing of the calculation. Followed across the little gap that is left, its path gives a polarisation of 60.5 μC/cm² along [1 −0.17 0.01] and a barrier of at most 444 meV per atom, which are too unsure to be given as values. Each atom is taken straight to a nearby place of its kind in the reversed copy, so routes on which a group turns far, and most on which layers slide, aren't tried.", "Relaxed with its symmetry held, the reference has space group P-1, and came out 143 meV per atom above the crystal.", "With its own axes and origin, it has a = 7.818 Å, b = 8.355 Å, c = 9.045 Å, alpha = 65.37°, beta = 66.19° and gamma = 65.22°, with Mn at 1a (0, 0, 0), Sb at 1c (0, 0.5, 0), Sb at 2i (0.3499, 0.8205, 0.4442), P at 2i (0.0662, 0.2198, 0.2789), P at 2i (0.2573, 0.0499, 0.7242), P at 2i (0.4623, 0.4641, 0.7714), O at 2i (0.003, 0.7692, 0.8693), O at 2i (0.0358, 0.1515, 0.7663), O at 2i (0.0665, 0.4236, 0.2182), O at 2i (0.0704, 0.8261, 0.5427), O at 2i (0.2663, 0.0734, 0.2838), O at 2i (0.2787, 0.9238, 0.9011), O at 2i (0.2797, 0.3946, 0.9044), O at 2i (0.3227, 0.9435, 0.5987), O at 2i (0.3733, 0.191, 0.6438), O at 2i (0.3805, 0.5831, 0.6134), O at 2i (0.3853, 0.7177, 0.2742) and O at 2i (0.4565, 0.4443, 0.1794).", "Another reference, in space group P-1, lies 148 meV per atom above the crystal. It gives no polarisation, since the moments change on the way to it.", "The lowest reference did relax, but we give no depth for the polar well where a calculation on its route failed or is in doubt.", "The search found only far references, which take a large shear, or a shift of over 1.2 Å for some atom or 0.56 Å as a root mean square. A real crystal may well not switch by so long a route.", "With a U this crystal's electrons have several states, which weren't searched again in the reference. That could therefore lie lower, so its energy, the well's depth and the field aren't given as values. Where a reference slides back into the crystal, it is relaxed again from a symmetric filling of the orbitals, which can leave it tens of meV per atom too high.", "A path with a barrier of over 300 meV per atom doesn't show that a field could reverse the crystal.", "The remaining notes are on the crystal's structure and ground state.", "The crystal's relaxation began in space group R3 with 34 atoms in the primitive cell, and didn't keep that symmetry.", "The magnetic order is undecided, since the lowest states are too close to rank with confidence. The spins lie 8.3 Å or more apart and hardly couple, so they would be paramagnetic at all but the lowest temperatures."]}, "run_times": {"this_property": ["The learned potential PET-OMat, screening of polarisation-switching paths (34 atoms, 5 paths): 38 s on 4 vCPUs (Intel Xeon).", "r²SCAN+U relaxation, 4 runs (34 atoms, spin-polarised): from 19 s (3×3×3 k-mesh, 2 steps) to 76 s (3×3×3 k-mesh, 15 steps) on 16 vCPUs (AMD EPYC), summing to 3.0 min.", "r²SCAN+U single point, 2 runs (34 atoms, spin-polarised): 48 s (80 k-points) and 49 s (90 k-points) on 16 vCPUs.", "r²SCAN+U single point with band energies, 6 runs (34 atoms, spin-polarised): from 41 s (90 k-points, bands at 15 k-points) to 1.9 min (80 k-points, bands at 156 k-points) on 16 vCPUs (AMD EPYC), summing to 6.6 min.", "r²SCAN+U single point with Berry-phase polarisation, 27 runs (34 atoms, spin-polarised): from 18 s (3×3×3 k-mesh) to 36 s (36 k-points) on 16 vCPUs (AMD EPYC), summing to 13 min.", "r²SCAN+U single point with Berry-phase polarisation, 2 runs (34 atoms, 3×3×3 k-mesh, spin-polarised): 2.6 to 3.0 min each on 16 vCPUs (AMD EPYC).", "Together these used 8.0 vCPU-hours."]}}